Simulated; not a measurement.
{"material": "monolayer WSi₂N₄ on Pt(110)", "family": "contacts to monolayer semiconductors", "design": {"channel": "WSi2N4", "contact": "Pt", "face": "(110)"}, "system": "monolayer WSi₂N₄ on Pt(110)", "channel": "WSi₂N₄", "contact": "Pt", "contact_structure": "fcc", "contact_face": "(110)", "method": "One unstrained sheet on a slab of the contact, relaxed in r²SCAN+rVV10 by our DFT code, with 0.1 eV of Gaussian smearing, from a structure that the learned potential PET-MAD had chosen and relaxed. The Fermi level and the electrostatic potential are from r²SCAN+rVV10 single points in our DFT code. The work of separation is from r²SCAN+rVV10 single points on the whole and its two parts, in our DFT code. The free sheet's HSE06 band edges, from our DFT code, with corrections for spin–orbit coupling and the k-mesh from r²SCAN+rVV10 in VASP 6.6.1 (our patched build), are placed by the electrostatic potential at the sheet's innermost atoms. The values are the cells' weighted mean. The sheet can shift the work function even of this contact's underside, so that is taken from a single point on each bare slab, with the contact's atoms left in place, in r²SCAN+rVV10 in our DFT code. The change in the vacuum level is counted from that bare underside too, so it includes any change that the sheet makes by moving the contact's top atoms.", "check_against_measurements": {"summary": "Against published spectra of 18 monolayers on clean conductors (such as those of Bruix et al.), hole barriers were 0.20 eV off (root mean square, and 0.64 at worst), and the change from one channel to another 0.13 eV off, while three monolayer transistors' electron barriers (Xing et al. and Liu et al.) were 0.16 to 0.63 eV under the calculated ones. The change from one contact to another is much less sure: in those spectra it was 0.23 eV off, no better than predicting no change (0.20), and in devices, mostly of thicker flakes that were calculated as one sheet, it was 0.34 eV off against 0.42, a gain that rests on one laboratory's series, with only 5 of 14 large calculated changes measured at half their size or more. One more measured contact gave no result, as its relaxation didn't settle. A later comparison, with one spectrum each of MoSSe, WSSe, PtTe₂, phosphorene, arsenene and PbI₂ (such as that of Sakano et al.), was worse: their hole barriers were 0.38 eV off (0.73 for phosphorene), and a change of channel 0.41 eV, against 0.73 for predicting none. Beyond those, only the dichalcogenides of Mo and W, PtSe₂, InSe and GaSe were compared. The other properties, the metallic compounds and most of the other contacts weren't.", "properties": {"electron barrier": {"bar": "missed, with an error of 0.23 eV in a change of contact in spectra, against 0.20 for predicting no change, though it met the bar in devices and, over all the spectra, for a change of channel", "least_change_taken_as_resolved": "0.45 eV"}, "hole barrier": {"bar": "missed, with an error of 0.23 eV in a change of contact in spectra, against 0.20 for predicting no change, though it met the bar in devices and, over all the spectra, for a change of channel", "least_change_taken_as_resolved": "0.45 eV"}}, "failed": {"a barrier's change between two contacts, against spectra": "an error in a change of 0.23 eV, against a bar of 0.40 and 0.20 for predicting no change, though it beat that against devices"}}, "limits": "This is an ideal, clean and static contact to an undoped sheet, unlike a metal that is evaporated straight onto one. The free sheet's edges are moved rigidly, which leaves out the contact's screening of the gap and the mixing of their states. Barriers read from transistors can be far lower. Only pure Fe, Co and Ni have spin, and no charge density wave is looked for, though a contact's free top layer can relax into one. A thin slab's work function and the change in its vacuum level swing with its thickness, and the sheet can settle differently on each slab. Here the two slabs' changes are 0.23 eV apart (4.2% of the work function).", "definitions": "The electron barrier is the sheet's conduction edge less the Fermi level, and the hole barrier the Fermi level less its valence edge. The spacing is between the two facing planes of atoms. Each element of the sheet's lower face counts as a plane of its own, and the spacing is to the mean height of whichever lies lower. The work of separation parts the two without letting either relax.", "free_sheet": {"structure": "MoSi₂N₄ type (α₁)", "lattice_A": [2.892, 2.892], "ionisation_energy_eV": 5.548, "electron_affinity_eV": 2.854}, "values": {"electron_barrier_eV": 1.048, "hole_barrier_eV": 1.646, "work_function_of_slab_underside_eV": 5.373, "vacuum_level_change_on_adding_sheet_eV": -1.469, "rigid_work_of_separation_J_per_m2": 0.753, "spacing_between_outer_planes_A": 2.382}, "cells": [{"contact_thickness": "6 planes", "contact_strains": [0.042, -0.0429], "area_A2": 43.45, "weight": 0.5, "values": {"electron_barrier_eV": 1.04, "hole_barrier_eV": 1.654, "work_function_of_slab_underside_eV": 5.482, "vacuum_level_change_on_adding_sheet_eV": -1.583, "rigid_work_of_separation_J_per_m2": 0.767, "spacing_between_outer_planes_A": 2.317}, "largest_force_eV_per_A": 0.014, "structure_from_learned_potential": {"cell_A": [[2.892, 0.0, 0.0], [0.0, 15.027, 0.0], [0.0, 0.0, 30.179]], "symbols": ["W", "N", "Si", "N", "N", "Si", "N", "W", "N", "Si", "N", "N", "Si", "N", "W", "N", "Si", "N", "N", "Si", "N", "W", "N", "Si", "N", "N", "Si", "N", "W", "N", "Si", "N", "N", "Si", "N", "W", "N", "Si", "N", "N", "Si", "N", "Pt", "Pt", "Pt", "Pt", "Pt", "Pt", "Pt", "Pt", "Pt", "Pt", "Pt", "Pt", "Pt", "Pt", "Pt", "Pt", "Pt", "Pt", "Pt", "Pt", "Pt", "Pt", "Pt", "Pt"], "positions_A": [[2.185, 6.038, 19.668], [2.174, 7.707, 20.94], [2.174, 7.705, 22.668], [3.622, 6.871, 23.175], [2.167, 7.699, 18.398], [2.15, 7.721, 16.68], [3.594, 6.876, 16.16], [3.616, 8.542, 19.672], [3.614, 10.211, 20.946], [3.618, 10.209, 22.672], [5.065, 9.374, 23.179], [3.611, 10.224, 18.417], [3.598, 10.202, 16.704], [5.043, 9.385, 16.232], [2.167, 11.05, 19.68], [2.17, 12.72, 20.939], [2.174, 12.715, 22.667], [3.62, 11.881, 23.175], [2.16, 12.717, 18.387], [2.157, 12.716, 16.673], [3.59, 11.871, 16.155], [3.617, 13.552, 19.669], [3.627, 15.22, 20.94], [3.626, 15.219, 22.669], [5.072, 14.385, 23.176], [3.635, 15.211, 18.398], [3.653, 15.234, 16.681], [5.101, 14.39, 16.159], [2.186, 16.055, 19.672], [2.187, 17.724, 20.945], [2.182, 17.722, 22.672], [3.629, 16.888, 23.179], [2.191, 17.737, 18.416], [2.205, 17.714, 16.703], [3.652, 16.897, 16.232], [3.636, 18.563, 19.679], [3.631, 20.233, 20.938], [3.626, 20.228, 22.667], [5.073, 19.394, 23.174], [3.642, 20.23, 18.386], [3.646, 20.228, 16.673], [5.105, 19.384, 16.154], [0.167, 11.311, 13.885], [0.148, 7.475, 13.894], [-0.164, 3.803, 13.885], [-0.146, -0.04, 13.891], [1.452, 13.15, 12.525], [1.546, 9.388, 12.606], [1.441, 5.638, 12.524], [1.348, 1.877, 12.608], [0.0, 0.0, 11.189], [0.0, 11.27, 11.189], [0.0, 7.513, 11.189], [0.0, 3.757, 11.189], [1.446, 1.878, 9.713], [1.446, 13.148, 9.713], [1.446, 9.392, 9.713], [1.446, 5.635, 9.713], [0.0, 3.757, 8.249], [0.0, 0.0, 8.249], [0.0, 11.27, 8.249], [0.0, 7.513, 8.249], [1.446, 5.635, 7.0], [1.446, 1.878, 7.0], [1.446, 13.148, 7.0], [1.446, 9.392, 7.0]]}, "structure_after_dft": {"cell_A": [[2.892, 0.0, 0.0], [0.0, 15.027, 0.0], [0.0, 0.0, 30.179]], "symbols": ["W", "N", "Si", "N", "N", "Si", "N", "W", "N", "Si", "N", "N", "Si", "N", "W", "N", "Si", "N", "N", "Si", "N", "W", "N", "Si", "N", "N", "Si", "N", "W", "N", "Si", "N", "N", "Si", "N", "W", "N", "Si", "N", "N", "Si", "N", "Pt", "Pt", "Pt", "Pt", "Pt", "Pt", "Pt", "Pt", "Pt", "Pt", "Pt", "Pt", "Pt", "Pt", "Pt", "Pt", "Pt", "Pt", "Pt", "Pt", "Pt", "Pt", "Pt", "Pt"], "positions_A": [[2.17, 6.018, 19.658], [2.161, 7.685, 20.908], [2.161, 7.687, 22.644], [3.608, 6.853, 23.139], [2.158, 7.678, 18.398], [2.151, 7.694, 16.647], [3.596, 6.838, 16.192], [3.604, 8.519, 19.656], [3.6, 10.187, 20.919], [3.604, 10.19, 22.652], [5.05, 9.355, 23.144], [3.597, 10.204, 18.428], [3.581, 10.183, 16.698], [5.027, 9.37, 16.259], [2.152, 11.026, 19.673], [2.154, 12.7, 20.913], [2.16, 12.697, 22.647], [3.605, 11.861, 23.141], [2.146, 12.687, 18.405], [2.133, 12.69, 16.68], [3.569, 11.852, 16.175], [3.6, 13.531, 19.658], [3.61, 15.198, 20.908], [3.61, 15.2, 22.644], [5.055, 14.366, 23.139], [3.613, 15.191, 18.397], [3.619, 15.207, 16.646], [5.065, 14.35, 16.193], [2.166, 16.032, 19.655], [2.17, 17.7, 20.919], [2.167, 17.703, 22.652], [3.613, 16.868, 23.144], [2.174, 17.717, 18.428], [2.189, 17.696, 16.698], [3.635, 16.884, 16.259], [3.618, 18.539, 19.673], [3.617, 20.214, 20.913], [3.612, 20.21, 22.647], [5.058, 19.375, 23.141], [3.624, 20.201, 18.405], [3.637, 20.204, 16.68], [5.093, 19.366, 16.176], [0.163, 11.315, 13.862], [0.054, 7.496, 13.922], [-0.166, 3.801, 13.861], [-0.056, -0.016, 13.923], [1.477, 13.178, 12.564], [1.526, 9.375, 12.637], [1.413, 5.664, 12.563], [1.365, 1.861, 12.637], [0.0, 0.0, 11.19], [0.0, 11.27, 11.19], [0.0, 7.513, 11.19], [0.0, 3.757, 11.19], [1.446, 1.878, 9.793], [1.446, 13.148, 9.793], [1.446, 9.392, 9.793], [1.446, 5.635, 9.793], [0.0, 3.757, 8.33], [0.0, 0.0, 8.33], [0.0, 11.27, 8.33], [0.0, 7.513, 8.33], [1.446, 5.635, 7.093], [1.446, 1.878, 7.093], [1.446, 13.148, 7.093], [1.446, 9.392, 7.093]]}}, {"contact_thickness": "7 planes", "contact_strains": [0.042, -0.0429], "area_A2": 43.45, "weight": 0.5, "values": {"electron_barrier_eV": 1.057, "hole_barrier_eV": 1.638, "work_function_of_slab_underside_eV": 5.265, "vacuum_level_change_on_adding_sheet_eV": -1.356, "rigid_work_of_separation_J_per_m2": 0.739, "spacing_between_outer_planes_A": 2.447}, "largest_force_eV_per_A": 0.021, "structure_from_learned_potential": {"cell_A": [[2.892, 0.0, 0.0], [0.0, 15.027, 0.0], [0.0, 0.0, 31.62]], "symbols": ["W", "N", "Si", "N", "N", "Si", "N", "W", "N", "Si", "N", "N", "Si", "N", "W", "N", "Si", "N", "N", "Si", "N", "W", "N", "Si", "N", "N", "Si", "N", "W", "N", "Si", "N", "N", "Si", "N", "W", "N", "Si", "N", "N", "Si", "N", "Pt", "Pt", "Pt", "Pt", "Pt", "Pt", "Pt", "Pt", "Pt", "Pt", "Pt", "Pt", "Pt", "Pt", "Pt", "Pt", "Pt", "Pt", "Pt", "Pt", "Pt", "Pt", "Pt", "Pt", "Pt", "Pt", "Pt", "Pt"], "positions_A": [[2.166, 3.521, 21.119], [2.168, 5.192, 22.38], [2.172, 5.188, 24.108], [3.618, 4.354, 24.615], [2.16, 5.188, 19.83], [2.158, 5.187, 18.114], [3.592, 4.344, 17.6], [3.616, 6.024, 21.11], [3.625, 7.693, 22.381], [3.623, 7.692, 24.109], [5.069, 6.858, 24.615], [3.632, 7.685, 19.84], [3.65, 7.703, 18.12], [5.098, 6.86, 17.605], [2.183, 8.527, 21.113], [2.183, 10.197, 22.386], [2.178, 10.195, 24.112], [3.625, 9.361, 24.62], [2.188, 10.208, 19.855], [2.203, 10.187, 18.14], [3.649, 9.368, 17.667], [3.632, 11.034, 21.118], [3.628, 12.706, 22.378], [3.622, 12.701, 24.106], [5.069, 11.867, 24.614], [3.639, 12.7, 19.828], [3.644, 12.699, 18.112], [5.102, 11.856, 17.596], [2.182, 13.537, 21.108], [2.171, 15.205, 22.379], [2.171, 15.205, 24.107], [3.618, 14.371, 24.614], [2.165, 15.198, 19.838], [2.15, 15.216, 18.117], [3.595, 14.372, 17.604], [3.614, 16.04, 21.111], [3.612, 17.709, 22.385], [3.616, 17.708, 24.112], [5.062, 16.874, 24.618], [3.61, 17.721, 19.855], [3.599, 17.701, 18.141], [5.045, 16.882, 17.666], [-0.138, 11.301, 15.27], [-0.125, 7.484, 15.278], [0.14, 3.784, 15.27], [0.127, -0.027, 15.28], [1.443, 13.15, 13.958], [1.35, 9.389, 14.024], [1.451, 5.636, 13.959], [1.545, 1.875, 14.023], [0.0, 0.0, 12.567], [0.0, 11.27, 12.567], [0.0, 7.513, 12.567], [0.0, 3.757, 12.567], [1.446, 1.878, 11.138], [1.446, 13.148, 11.138], [1.446, 9.392, 11.138], [1.446, 5.635, 11.138], [0.0, 3.757, 9.734], [0.0, 0.0, 9.734], [0.0, 11.27, 9.734], [0.0, 7.513, 9.734], [1.446, 5.635, 8.233], [1.446, 1.878, 8.233], [1.446, 13.148, 8.233], [1.446, 9.392, 8.233], [0.0, 7.513, 7.0], [0.0, 3.757, 7.0], [0.0, 0.0, 7.0], [0.0, 11.27, 7.0]]}, "structure_after_dft": {"cell_A": [[2.892, 0.0, 0.0], [0.0, 15.027, 0.0], [0.0, 0.0, 31.62]], "symbols": ["W", "N", "Si", "N", "N", "Si", "N", "W", "N", "Si", "N", "N", "Si", "N", "W", "N", "Si", "N", "N", "Si", "N", "W", "N", "Si", "N", "N", "Si", "N", "W", "N", "Si", "N", "N", "Si", "N", "W", "N", "Si", "N", "N", "Si", "N", "Pt", "Pt", "Pt", "Pt", "Pt", "Pt", "Pt", "Pt", "Pt", "Pt", "Pt", "Pt", "Pt", "Pt", "Pt", "Pt", "Pt", "Pt", "Pt", "Pt", "Pt", "Pt", "Pt", "Pt", "Pt", "Pt", "Pt", "Pt"], "positions_A": [[2.154, 3.51, 21.116], [2.156, 5.182, 22.362], [2.16, 5.179, 24.096], [3.605, 4.344, 24.59], [2.151, 5.176, 19.854], [2.144, 5.18, 18.124], [3.581, 4.342, 17.63], [3.603, 6.014, 21.108], [3.61, 7.682, 22.36], [3.609, 7.683, 24.095], [5.055, 6.849, 24.589], [3.614, 7.677, 19.853], [3.624, 7.693, 18.112], [5.071, 6.847, 17.635], [2.166, 8.517, 21.108], [2.168, 10.186, 22.365], [2.165, 10.186, 24.099], [3.611, 9.352, 24.592], [2.171, 10.196, 19.87], [2.182, 10.182, 18.135], [3.628, 9.362, 17.686], [3.615, 11.023, 21.116], [3.613, 12.695, 22.362], [3.609, 12.692, 24.096], [5.056, 11.857, 24.59], [3.619, 12.689, 19.854], [3.626, 12.693, 18.124], [5.08, 11.855, 17.631], [2.167, 13.527, 21.109], [2.159, 15.196, 22.359], [2.16, 15.196, 24.095], [3.606, 14.362, 24.589], [2.156, 15.19, 19.853], [2.146, 15.206, 18.112], [3.59, 14.36, 17.634], [3.603, 16.03, 21.107], [3.601, 17.699, 22.365], [3.604, 17.7, 24.099], [5.05, 16.865, 24.592], [3.598, 17.71, 19.869], [3.588, 17.696, 18.135], [5.034, 16.875, 17.686], [-0.12, 11.302, 15.194], [-0.092, 7.476, 15.212], [0.117, 3.789, 15.195], [0.089, -0.038, 15.212], [1.437, 13.152, 13.934], [1.364, 9.383, 14.011], [1.453, 5.64, 13.935], [1.526, 1.87, 14.011], [0.0, 0.0, 12.532], [0.0, 11.27, 12.532], [0.0, 7.513, 12.532], [0.0, 3.757, 12.532], [1.446, 1.878, 11.138], [1.446, 13.148, 11.138], [1.446, 9.392, 11.138], [1.446, 5.635, 11.138], [0.0, 3.757, 9.788], [0.0, 0.0, 9.788], [0.0, 11.27, 9.788], [0.0, 7.513, 9.788], [1.446, 5.635, 8.292], [1.446, 1.878, 8.292], [1.446, 13.148, 8.292], [1.446, 9.392, 8.292], [0.0, 7.513, 7.09], [0.0, 3.757, 7.09], [0.0, 0.0, 7.09], [0.0, 11.27, 7.09]]}}], "run_times": ["starting structure from the learned potential PET-MAD, 2 runs (66 to 70 atoms): 73 to 87 s each on 16 vCPUs (AMD EPYC).", "r²SCAN+rVV10 relaxation in our DFT code, 2 runs (66 to 70 atoms): 1,167 to 1,325 s each on 16 vCPUs (Intel Xeon).", "r²SCAN+rVV10 single point in our DFT code (66 atoms): 357 s on 16 vCPUs (Intel Xeon).", "r²SCAN+rVV10 single points on the whole and its two parts in our DFT code, 2 runs (66 to 70 atoms): 250 to 252 s each on 16 vCPUs (AMD EPYC, Intel Xeon).", "r²SCAN+rVV10 single point in our DFT code (70 atoms): 182 s on 60 vCPUs (Intel Xeon).", "single point in r²SCAN+rVV10, in our DFT code, 2 runs (24 to 28 atoms): 90 to 163 s each on 8 vCPUs (AMD EPYC, Intel Xeon)."]}